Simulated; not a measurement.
{"formula": "Ni2RuInB", "space_group": "P4/mmm", "property": "Bader charges", "method": {"name": "r²SCAN, with Bader's analysis of the density", "program": "our DFT code", "known_error": "In our tests on over 100 crystals, our DFT code's and VASP's mean charges of an element differed by 0.01 e in the median, and by about 0.3 e at most, in perchlorates, where our DFT code's match a calculation with all the electrons."}, "notes": ["A Bader charge is not an oxidation state: in a salt it's usually smaller, and in an alloy it also counts how the atoms share the space.", "Our own script averages the atoms' charges, and gives any maximum of the density on a bond between two like atoms of a non-metal or metalloid to those atoms.", "Electrons between the atoms, as in an electride, count as an atom's unless the density has a maximum there."], "structure": {"cell": {"a": 3.913, "c": 4.043}, "sites": [["Ni", "2e", 0, 0.5, 0.5], ["Ru", "1a", 0, 0, 0], ["In", "1c", 0.5, 0.5, 0], ["B", "1b", 0, 0, 0.5]], "relaxed_in": "r²SCAN", "starting_structure": "a calculated one from the Alexandria database"}, "values": {"mean_charges_e": {"Ni": -0.01, "Ru": -0.32, "In": 0.67, "B": -0.32}, "mean_basin_volumes_Å3": {"Ni": 11.7, "Ru": 16.0, "In": 15.4, "B": 7.0}}, "ground_state": {"method": "r²SCAN", "program": "our DFT code", "energy_above_hull_meV_per_atom": 52, "magnetic_order": "none"}, "run_times": {"this_property": ["Our DFT code, r²SCAN single point with Bader charges (5 atoms, 1,400 k-points): 22 s on 4 vCPUs (AMD EPYC)."]}}